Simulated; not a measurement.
{"material": "amorphous SiO₂/largely crystalline HfO₂ with an oxide layer of 75% Ta and 25% Ba", "family": "dipole layers between amorphous silica and largely crystalline hafnia", "design": {"dopant": "Ta", "codopant": "Ba", "share": 25}, "added_cations_1e14_per_cm2": {"Ba": 1.81, "Ta": 5.44}, "method": "Learned potentials made this structure. NEP89 quenched the two films, and PET-MAD relaxed them, and then, with every mass set to 25 u, melted the middle of the stack at 5000 K, held it at 3200 K for 4.5 ps, cooled it to 1400 K in 9 ps and then to 100 K, and relaxed it. r²SCAN at 500 eV (PAW, Γ point, dipole correction) then relaxed it for up to 12 steps, towards 0.12 eV/Å. Atoms tagged 0 stayed where the potentials put them, and those tagged 2 moved as one body. The undoped stacks' and crystalline oxides' values were calculated beforehand in the DFT code, with the same PAW files. A threshold shift is the vacuum step of a blank, which is the same stack with a layer of HfO₂, less this stack's.", "check_against_measurements": "This method missed its check: for six elements, differences between mean shifts were 0.32 V off, where 0.25 was allowed and predicting no change gives 0.44. That supports a large change's direction, and not its size. The other quantities are unchecked. No measured shift was compared for Ba.", "limits": "There is no silicon channel, gate metal or fixed charge, and the layer was put at the interface by hand. The potentials have no explicit long-range electrostatics. PET-MAD's energies favour large dipoles more than r²SCAN's do, so it probably exaggerates differences between layers. The slab's free faces can set its gap. The melt's height is fixed by an assumed volume for each oxide, which the added thickness mostly repeats.", "note": "This is one small glass. Its step scatters from glass to glass by 0.6 to 1.2 V, depending on the layer, so only the mean of many is a prediction. A state's shares are as the DFT code divides it among the atoms, and another division would give other shares.", "zero_of_the_shifts": "The blank only adds HfO₂ to HfO₂, which should shift nothing, yet its vacuum step lies 0.26 ± 0.05 V from that of the stack with no layer, for an unknown cause. So the zero of these shifts is unsure by about that much, and those from the blank were mostly more negative than the measured ones.", "threshold_shift_of_all_cells_V": {"mean": -0.51, "standard_error": 0.082, "cells": 127, "mean_from_the_stack_with_no_layer": -0.246}, "r2SCAN": {"vacuum_step_hafnia_less_silica_eV": 0.94, "slab_gap_eV": 3.246, "highest_filled_state_shares": {"O": 0.95, "Si": 0.0, "Hf": 0.05, "Ta": 0.0, "Ba": 0.0}, "lowest_empty_state_shares": {"O": 0.73, "Si": 0.24, "Hf": 0.0, "Ta": 0.01, "Ba": 0.02}, "threshold_shift_V": -2.306, "largest_force_left_eV_per_angstrom": 0.117, "dopants": {"Ba": {"effective_coordination_number": 4.48, "oxygen_bond_angstrom": 2.63, "share_of_its_oxygens_on_Si": 0.1, "share_of_its_oxygens_on_Hf": 0.5}, "Ta": {"effective_coordination_number": 4.93, "oxygen_bond_angstrom": 1.938, "share_of_its_oxygens_on_Si": 0.12, "share_of_its_oxygens_on_Hf": 0.64}}, "Si_O_Si_bridges": 46, "oxygens_on_one_Si": 4, "O_O_bonds": 0}, "structure_from_the_learned_potentials": {"cell_angstrom": [10.5, 10.5, 30.0], "elements": "O O O O O Si Si O Si Si Si Si O O O O O O Si O O O Si O Si Si O Si Si O O O O O O Si O O O O Si O O O O Si Si Si O O O Si Si Si O O O O O O O Si O O O Si O O Si Si O O Hf O O O Hf Hf O O O O Hf O O Hf O O Hf O Hf O O O Hf O O O O O Hf Hf O O O O O O O Hf O O O O O O O Hf Hf Hf Hf O O O O O Hf O O Hf Hf O O Hf Hf O O Hf Hf O Hf Hf O O Ta Ta O O O Ta O Ta O O O Ba O O O O O O Ba Ta O O O O Ta", "tags": "0001110111010010110000111011001110100011000101001010110000100111100011111221121121211121112222111222211222222112111211222111222222121121121112211111111111111111111111111", "positions_angstrom": [[0.65, 7.372, 8.755], [7.923, 1.244, 8.984], [8.606, 9.774, 5.971], [2.43, 3.29, 13.14], [3.235, 10.023, 10.693], [8.045, 6.689, 10.072], [7.054, 9.508, 6.414], [6.903, 6.749, 11.217], [8.269, 2.792, 9.329], [5.748, 5.773, 11.778], [3.577, 5.791, 7.346], [4.271, 9.537, 13.905], [9.646, 9.429, 8.279], [1.666, 3.479, 5.419], [8.981, 7.997, 10.29], [0.365, 2.667, 7.517], [0.58, 4.709, 11.949], [2.757, 6.454, 11.274], [6.63, 6.561, 7.149], [2.725, 1.775, 7.041], [2.504, 6.864, 6.747], [7.392, 6.573, 8.594], [2.721, 2.537, 11.751], [1.555, 1.389, 11.44], [7.236, 3.276, 12.128], [6.426, 0.661, 8.722], [5.675, 0.393, 10.115], [9.728, 4.25, 11.207], [10.016, 9.482, 6.711], [9.395, 3.806, 5.646], [9.71, 3.023, 10.099], [9.041, 5.455, 10.384], [6.909, 2.076, 13.148], [0.58, 0.2, 6.528], [3.449, 0.245, 16.998], [1.262, 1.297, 7.53], [8.175, 3.65, 7.959], [7.003, 2.709, 5.72], [7.135, 3.117, 10.499], [4.891, 5.258, 10.506], [0.353, 3.848, 6.371], [1.536, 0.612, 8.959], [5.041, 6.431, 7.438], [4.14, 1.774, 11.709], [3.737, 4.37, 6.6], [3.226, 6.845, 12.805], [5.783, 1.675, 6.029], [3.136, 2.977, 6.035], [8.795, 3.68, 12.4], [4.432, 2.27, 5.302], [5.138, 2.892, 15.381], [7.929, 3.869, 6.373], [3.281, 5.221, 10.31], [1.748, 0.096, 10.444], [6.676, 9.743, 7.987], [6.801, 7.912, 6.244], [5.627, 1.62, 7.664], [6.175, 0.134, 5.588], [4.809, 6.463, 12.895], [0.434, 5.36, 6.987], [0.163, 8.031, 6.294], [10.268, 8.546, 9.479], [0.592, 9.44, 10.61], [6.331, 4.518, 12.585], [3.217, 8.339, 13.392], [0.928, 6.899, 7.2], [2.892, 5.455, 8.778], [7.207, 5.324, 6.262], [4.578, 0.268, 11.283], [1.406, 4.539, 13.373], [2.751, 3.719, 10.634], [2.287, 5.876, 13.721], [10.44, 2.416, 18.953], [1.468, 0.17, 22.685], [10.212, 8.275, 24.695], [4.993, 3.6, 19.062], [6.671, 7.628, 18.82], [3.215, 1.586, 23.168], [3.125, 9.145, 20.611], [10.363, 9.4, 20.847], [6.717, 0.217, 24.64], [1.578, 1.195, 18.99], [10.213, 6.835, 23.171], [3.272, 0.308, 14.164], [7.185, 9.265, 17.489], [8.365, 5.13, 20.58], [4.964, 7.95, 22.881], [1.644, 3.688, 18.975], [1.668, 10.407, 20.572], [5.538, 1.258, 18.585], [4.965, 9.423, 24.27], [8.476, 5.421, 22.686], [3.214, 0.217, 24.641], [8.461, 7.947, 22.884], [3.219, 2.516, 19.437], [3.092, 1.397, 21.034], [7.803, 4.022, 18.728], [6.711, 8.276, 24.698], [4.964, 2.701, 22.878], [6.716, 5.466, 24.64], [4.965, 4.172, 24.269], [1.399, 5.112, 20.514], [8.405, 1.426, 18.993], [10.217, 5.466, 24.645], [3.215, 5.468, 24.643], [3.215, 8.277, 24.696], [8.476, 0.17, 22.686], [1.467, 5.42, 22.686], [10.217, 0.215, 24.643], [10.071, 7.908, 19.607], [10.23, 1.404, 20.898], [8.465, 2.698, 22.883], [4.953, 8.788, 18.499], [8.071, 8.826, 19.905], [1.215, 6.543, 19.118], [1.464, 7.948, 22.885], [4.89, 6.356, 18.982], [5.394, 10.256, 17.143], [3.213, 6.837, 23.17], [6.712, 6.837, 23.171], [1.465, 9.422, 24.271], [2.799, 7.179, 17.099], [10.072, 4.017, 20.321], [7.46, 4.192, 15.868], [4.969, 0.174, 22.685], [10.217, 3.025, 24.692], [8.465, 9.421, 24.27], [6.713, 3.027, 24.694], [1.468, 2.698, 22.881], [1.467, 4.171, 24.27], [8.585, 0.128, 20.632], [3.217, 3.026, 24.695], [6.706, 6.531, 20.843], [4.948, 5.123, 20.586], [6.714, 1.588, 23.17], [10.13, 6.498, 21.114], [10.268, 6.498, 16.602], [8.468, 4.172, 24.27], [3.24, 7.742, 19.258], [6.903, 1.336, 21.002], [8.612, 5.328, 17.192], [10.216, 1.585, 23.169], [4.966, 5.422, 22.684], [3.197, 6.499, 20.946], [6.718, 2.496, 19.452], [2.148, 0.511, 15.666], [5.134, 9.926, 12.543], [8.684, 6.424, 18.993], [8.921, 2.212, 14.81], [8.743, 10.191, 16.746], [7.046, 0.99, 16.278], [0.039, 2.64, 15.664], [0.698, 1.162, 14.465], [6.959, 6.52, 17.169], [1.287, 9.27, 15.805], [9.354, 0.446, 12.968], [9.735, 8.836, 17.697], [10.08, 1.103, 17.052], [0.445, 4.21, 14.591], [6.681, 3.897, 20.929], [1.444, 8.863, 18.7], [9.977, 3.661, 17.237], [4.809, 5.288, 16.449], [6.89, 2.538, 15.154], [3.205, 4.017, 20.825], [8.928, 9.659, 15.065], [1.885, 2.306, 16.318], [5.131, 9.318, 15.226], [1.068, 7.837, 17.016]]}, "structure_after_r2SCAN": {"cell_angstrom": [10.5, 10.5, 30.0], "elements": "O O O O O Si Si O Si Si Si Si O O O O O O Si O O O Si O Si Si O Si Si O O O O O O Si O O O O Si O O O O Si Si Si O O O Si Si Si O O O O O O O Si O O O Si O O Si Si O O Hf O O O Hf Hf O O O O Hf O O Hf O O Hf O Hf O O O Hf O O O O O Hf Hf O O O O O O O Hf O O O O O O O Hf Hf Hf Hf O O O O O Hf O O Hf Hf O O Hf Hf O O Hf Hf O Hf Hf O O Ta Ta O O O Ta O Ta O O O Ba O O O O O O Ba Ta O O O O Ta", "tags": "0001110111010010110000111011001110100011000101001010110000100111100011111221121121211121112222111222211222222112111211222111222222121121121112211111111111111111111111111", "positions_angstrom": [[0.65, 7.372, 8.755], [7.923, 1.244, 8.984], [8.606, 9.774, 5.971], [2.361, 3.229, 13.087], [3.197, 9.977, 10.592], [7.943, 6.677, 10.117], [7.054, 9.508, 6.414], [6.721, 6.797, 11.176], [8.235, 2.798, 9.325], [5.654, 5.726, 11.789], [3.577, 5.791, 7.346], [4.016, 9.402, 13.763], [9.646, 9.429, 8.279], [1.666, 3.479, 5.419], [8.931, 7.963, 10.283], [0.365, 2.667, 7.517], [0.465, 4.648, 11.962], [2.62, 6.281, 11.263], [6.63, 6.561, 7.149], [2.725, 1.775, 7.041], [2.504, 6.864, 6.747], [7.392, 6.573, 8.594], [2.633, 2.466, 11.704], [1.485, 1.319, 11.43], [7.137, 3.201, 12.08], [6.426, 0.661, 8.722], [5.685, 0.35, 10.115], [9.62, 4.182, 11.244], [10.016, 9.482, 6.711], [9.395, 3.806, 5.646], [9.675, 3.052, 10.051], [8.868, 5.423, 10.52], [6.624, 1.949, 12.932], [0.58, 0.2, 6.528], [2.958, -0.246, 16.774], [1.262, 1.297, 7.53], [8.175, 3.65, 7.959], [7.003, 2.709, 5.72], [7.062, 3.12, 10.434], [4.814, 5.128, 10.537], [0.353, 3.848, 6.371], [1.536, 0.612, 8.959], [5.041, 6.431, 7.438], [4.066, 1.734, 11.621], [3.737, 4.37, 6.6], [3.058, 6.676, 12.789], [5.783, 1.675, 6.029], [3.136, 2.977, 6.035], [8.716, 3.467, 12.377], [4.432, 2.27, 5.302], [4.712, 2.518, 15.089], [7.929, 3.869, 6.373], [3.209, 5.103, 10.3], [1.698, 0.052, 10.437], [6.676, 9.743, 7.987], [6.801, 7.912, 6.244], [5.627, 1.62, 7.664], [6.175, 0.134, 5.588], [4.645, 6.306, 12.907], [0.434, 5.36, 6.987], [0.163, 8.031, 6.294], [10.228, 8.512, 9.478], [0.548, 9.396, 10.592], [6.385, 4.534, 12.56], [3.005, 8.211, 13.199], [0.928, 6.899, 7.2], [2.892, 5.455, 8.778], [7.207, 5.324, 6.262], [4.512, 0.228, 11.226], [1.258, 4.391, 13.383], [2.627, 3.612, 10.542], [2.117, 5.745, 13.747], [10.026, 1.971, 18.758], [1.011, -0.326, 22.464], [9.755, 7.779, 24.474], [4.573, 3.227, 18.82], [6.191, 7.218, 18.637], [2.758, 1.09, 22.947], [2.621, 8.638, 20.406], [9.912, 8.927, 20.61], [6.26, -0.28, 24.419], [1.154, 0.736, 18.775], [9.756, 6.339, 22.95], [2.942, 0.112, 13.984], [6.708, 8.936, 17.39], [7.926, 4.662, 20.377], [4.507, 7.453, 22.66], [1.212, 3.217, 18.774], [1.215, 9.949, 20.362], [4.892, 0.877, 18.471], [4.508, 8.926, 24.049], [8.019, 4.925, 22.465], [2.758, -0.279, 24.42], [8.004, 7.451, 22.663], [2.822, 2.023, 19.227], [2.656, 0.903, 20.813], [7.379, 3.543, 18.516], [6.254, 7.779, 24.477], [4.507, 2.205, 22.657], [6.259, 4.97, 24.419], [4.508, 3.676, 24.048], [0.973, 4.624, 20.316], [7.919, 0.874, 18.705], [9.76, 4.97, 24.424], [2.758, 4.971, 24.422], [2.758, 7.781, 24.475], [8.019, -0.327, 22.465], [1.01, 4.923, 22.465], [9.76, -0.281, 24.422], [9.638, 7.429, 19.388], [9.768, 0.929, 20.642], [8.008, 2.202, 22.662], [4.462, 8.362, 18.293], [7.615, 8.332, 19.736], [0.813, 6.099, 18.959], [1.007, 7.452, 22.664], [4.417, 5.937, 18.768], [4.924, 9.886, 17.041], [2.756, 6.341, 22.949], [6.255, 6.34, 22.95], [1.008, 8.926, 24.05], [2.306, 6.762, 16.837], [9.628, 3.552, 20.114], [6.989, 3.846, 15.702], [4.512, -0.322, 22.464], [9.76, 2.529, 24.472], [8.008, 8.925, 24.049], [6.256, 2.53, 24.473], [1.01, 2.202, 22.66], [1.01, 3.675, 24.049], [8.131, -0.358, 20.411], [2.76, 2.53, 24.474], [6.251, 6.041, 20.611], [4.489, 4.682, 20.37], [6.257, 1.092, 22.949], [9.662, 6.021, 20.888], [9.783, 6.171, 16.403], [8.011, 3.675, 24.049], [2.75, 7.264, 19.044], [6.467, 0.87, 20.757], [8.176, 4.962, 17.008], [9.759, 1.089, 22.948], [4.509, 4.926, 22.463], [2.751, 6.001, 20.729], [6.253, 2.069, 19.246], [1.725, 0.16, 15.438], [4.986, 9.852, 12.494], [8.24, 5.968, 18.791], [8.526, 1.91, 14.656], [8.265, 9.9, 16.687], [6.591, 0.732, 16.211], [-0.341, 2.331, 15.492], [0.299, 0.86, 14.232], [6.511, 6.148, 16.98], [0.842, 8.901, 15.479], [8.904, 0.037, 12.893], [9.277, 8.503, 17.519], [9.712, 0.766, 16.843], [0.255, 3.93, 14.514], [6.234, 3.41, 20.713], [0.993, 8.427, 18.431], [9.565, 3.322, 17.038], [4.337, 4.862, 16.331], [6.476, 2.203, 14.987], [2.785, 3.52, 20.609], [8.374, 9.395, 14.982], [1.492, 1.925, 16.144], [4.84, 9.11, 15.076], [0.615, 7.514, 16.743]]}, "run_times": ["melt and quench of 2 cells with the learned potential PET-MAD, 64 runs (169 atoms): 2,035 to 5,130 s each on 4 vCPUs (AMD EPYC, Intel Xeon).", "r²SCAN relaxation, 128 runs (169 atoms): 124 to 1,449 s each on 16 vCPUs (AMD EPYC, Intel Xeon).", "HSE06 single point, 4 runs (169 atoms): 440 to 736 s each on 16 vCPUs (AMD EPYC, Intel Xeon)."]}